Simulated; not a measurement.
{"fragment": "CH", "formula": "CH", "covered_by": "O*, 6 in the cell, or 5.8 a nm²", "face": "Ir(111)", "about": "Part of a network of reactions for the thermal atomic layer deposition of Ir on itself. The slab was cut from the crystal at rev-vdW-DF2's lattice (a = 3.859 Å), and is 11.1 Å thick, with its lowest 67% of atoms held. In rev-vdW-DF2's tests of this slab with Cl, CO and an adatom, a finer k-mesh than the energies' moved an energy of adsorption by up to 0.02 eV (1.0%), a wider cell (where the site was the same) by 0.05 eV (2.3%), and more held layers by 0.06 eV (2.9%), where the percentages are of those energies' mean size.", "method": "Plane-wave PAW DFT in our DFT code. rev-vdW-DF2 made the structures and vibrations, from starts that learned potentials proposed, and r²SCAN+rVV10, optB88-vdW and RPBE are single points on those structures. optB88-vdW is close kin to rev-vdW-DF2, so their agreement shows little. RPBE has no dispersion, so it binds large fragments too weakly, to the slab and to each other. A star marks what is adsorbed. Energies are electronic, with no zero-point energy unless they say so. PET-MAD ran with D3 dispersion. The slab is Ir96, with its lowest 64 atoms held, in a cell of 1.03 nm² by 27.5 Å, with a dipole correction. Its k-mesh is 2×2 shifted for structures and 3×3 shifted for energies, which are extrapolated from a Gaussian smearing of 0.2 eV. Each energy had a search for lower electronic states. rev-vdW-DF2's also tested for a magnet, and the other methods have spin only where it found one. In a bond or a structure the slab's atoms are marked (s) and the layer's (l), and z is from the slab's highest atom under the layer alone. Atoms count as bonded within 1.22 times the sum of their covalent radii plus 0.1 Å, and hollows of different stacking aren't told apart. Wavenumbers are with the slab held still, so by the reduced mass the stretch of a bond to one of its atoms is too low, by up to about half where that atom is much the lighter. The layer is held still too, so the stretch of a heavy atom's bond to one of its light atoms can be several times too low. The layer's copies are spectators, and whatever the equation names is added to them. Every structure has that same count, which stay whole on the slab but are arranged anew, and its energy is taken against the layer alone, as its own search arranged it, which needn't be the lowest way. What is added can squeeze the spectators into the rest of a small cell, which can cost more than on a wide face at this coverage. Only a metal atom that is added, bare or in a complex, may bond to spectators, and not if one of its ligands is their like. Any other bond to one counts as another species, and so as another step. Whether such a layer would form, or last at a process's temperature, isn't tested here.", "the_layer_alone_in_rev-vdW-DF2": {"copies_by_their_bonds": {"O to 3 Ir": 6}}, "known_errors": ["Against 9 binding energies of H, O and small molecules on Ru, Rh and Ir, derived from measurements, the mean absolute error was 0.33 eV (29% of the mean size) in rev-vdW-DF2, 0.49 (43%) in r²SCAN+rVV10, 0.33 (29%) in optB88-vdW and 0.29 (25%) in RPBE. In rev-vdW-DF2, all of them were too strong. RPBE's error is mostly that of NH₃ and two alkanes, which it binds too weakly or not at all. In rev-vdW-DF2, 7 differences between them of over 0.2 eV (0.61 on average) were 25% off, and 100% had the right sign. So rev-vdW-DF2 missed our pass mark (0.2 eV and 25%, with differences under 50% off and 85% right in sign). Trends between faces are barely tested. No measured case had a halogen, a precursor or a large ligand, or was on Mo or a compound.", "That check is of clean faces. Among spectators only two values were checked, water's binding among O on Ru and CO's barrier to burning among O on Rh (with 0.44 of a layer, against the measured 0.5), and the mean absolute error was 0.18 eV (20% of the mean size) in rev-vdW-DF2, 0.33 (37%) in r²SCAN+rVV10, 0.18 (21%) in optB88-vdW and 0.27 (30%) in RPBE. These are too few for a pass.", "A lower arrangement may exist. A fragment that is no step's reactant has seldom had such a start.", "Of 161 random states and tops on covered faces, a search twice as long from another seed found one lower by over 0.1 eV for 29 (18%), by 1.12 eV at most, and only a higher one for 25. It found one for 1 of the 2 that had none.", "In 14 random cases with no spin in the narrower cells, VASP's r²SCAN+rVV10 gave the saddles' heights over their two ends within 0.008 eV of this program's on average (1.0% of their mean size), and 0.04 eV at worst."], "search": "The learned potential PET-MAD relaxed 72 starts, and then 32 changes to the lowest. Some were set aside, as it bonded to a spectator (5 starts); a spectator rose out of contact with the slab (3 starts). Another learned potential relaxed the lowest again. DFT relaxed 5 of the proposed structures.", "reaction": "CH4(g) → CH* + 1.5 H2(g)", "its_energy_eV": {"covered": {"rev-vdW-DF2": 0.87, "r²SCAN+rVV10": 0.89, "optB88-vdW": 0.96, "RPBE": 1.33, "range": "0.46 eV, 45% of their mean size (0.09 eV without RPBE)", "signs": "agree"}, "clean": {"rev-vdW-DF2": 0.41, "r²SCAN+rVV10": 0.41, "optB88-vdW": 0.49, "RPBE": 0.82}}, "rise_from_the_clean_face_eV": {"rev-vdW-DF2": 0.46, "r²SCAN+rVV10": 0.48, "optB88-vdW": 0.47, "RPBE": 0.51, "range": "0.05 eV, 10% of their mean size (0.02 eV without RPBE)", "signs": "agree"}, "in_rev-vdW-DF2": {"bonded": "C to 3 Ir", "bonded_on_the_clean_face": "C to 3 Ir", "bonds_to_the_slab_Å": {"C1–Ir(s)": [2.01, 2.01, 2.02]}, "own_bonds_Å": {"C1–H2": 1.1}, "bader_charge_e": -0.28, "bader_charges_e": {"C1": -0.4, "H2": 0.12}, "work_function_eV": {"the_layer_alone": 6.13, "with_it": 5.9}, "wavenumbers_cm-1": "433 435 636 726 736 3011", "to_the_nearest_spectators_Å": ["C1–O(l) 4.11", "C1–O(l) 4.11", "C1–O(l) 4.24"], "structure_Å": "C1 0.00 0.00 1.16; H2 0.00 0.00 2.26; Ir(s) -1.39 -0.80 -0.07; Ir(s) 1.38 -0.78 -0.08; Ir(s) 0.01 1.58 -0.08; O(l) -2.67 3.12 1.23; O(l) 1.37 -3.87 1.23; O(l) 4.16 0.82 1.23"}, "run_times": ["a search for a fragment's layers with the learned potential PET-MAD (114 atoms): 1,346 s on 16 vCPUs (AMD EPYC).", "anneals by molecular dynamics, and relaxations with a learned potential, and not DFT (102 atoms): 136 s on one shared H100.", "relaxations with a learned potential, and not DFT, 2 runs (102 to 104 atoms): 1 s each on one shared H100.", "rev-vdW-DF2 relaxation of a slab in our DFT code, 9 runs (102 to 104 atoms): 75 to 216 s each on 16 vCPUs (AMD EPYC, Intel Xeon).", "rev-vdW-DF2 single point on a slab in our DFT code, with a search for lower electronic states, 3 runs (102 to 104 atoms): 43 to 493 s each on 16 vCPUs (AMD EPYC).", "a search for a fragment's poses with the learned potential PET-MAD (98 atoms): 98 s on 16 vCPUs (AMD EPYC).", "a search for a fragment's poses among spectators with the learned potential PET-MAD (104 atoms): 233 s on 16 vCPUs (Intel Xeon).", "r²SCAN+rVV10 single point on a slab in our DFT code, with a search for lower electronic states, 2 runs (102 to 104 atoms): 228 to 483 s each on 16 vCPUs (AMD EPYC, Intel Xeon).", "optB88-vdW single point on a slab in our DFT code, with a search for lower electronic states, 2 runs (102 to 104 atoms): 60 to 125 s each on 16 vCPUs (AMD EPYC, Intel Xeon).", "RPBE single point on a slab in our DFT code, with a search for lower electronic states, 2 runs (102 to 104 atoms): 61 to 292 s each on 16 vCPUs (AMD EPYC, Intel Xeon).", "rev-vdW-DF2 force constants of an adsorbate by finite differences in our DFT code (104 atoms): 635 s on 16 vCPUs (Intel Xeon)."]}